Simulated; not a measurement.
{"formula": "AgHg4F10", "space_group": "C2/m", "property": "magnetic ground state among collinear orders", "method": {"name": "r²SCAN", "program": "dft", "known_error": "On insulators without a U in our tests, it told rightly whether a magnet has a net moment or is an antiferromagnet in 124 of 135, missed measured ordered moments by 0.4 μB on average, and gave an order to 9 of 22 that really have none. Its competing phases and elements may have used any of our builds. Put on one zero, their energies agreed within 0.13 meV per atom in nine of ten, but about one magnetic run in fifty ended in another state."}, "notes": ["The moments are spins alone, and a site's is that within a sphere whose radius is about 0.4 of its atom's shortest bond.", "A label such as F1 counts that element's sites, in the structure's order.", "The values with spin–orbit coupling rest on a further run, with no atom moved and the spins started along c. All the others leave it out."], "caution": "Some of these results are doubtful; see the notes after them.", "values": {"magnetic_order": "antiferromagnetic", "kind_of_order_is_decided_in_this_method": true, "net_moment_μB_per_formula_unit": 0.0, "site_moments_μB": {"Ag": [0.55, -0.55], "F1": [0.12, -0.12], "F5": [0.06, -0.06]}, "with_spin_orbit": {"sizes_of_spin_moments_μB": {"Ag": 0.54}}, "without_it_on_the_same_k_points": {"sizes_of_spin_moments_μB": {"Ag": 0.55}}, "list_of_orders_from_another_structure_or_filling": [{"order": "spins opposed in none of the Ag–Ag pairs at 3.90 Å and all at 14.05 Å", "energy_meV_per_magnetic_atom": 0.0}, {"order": "parallel spins", "energy_meV_per_magnetic_atom": 0}, {"order": "spins opposed in 1/4 of the Ag–Ag pairs at 3.90 Å and 1/4 at 14.05 Å", "energy_meV_per_magnetic_atom": 23}, {"order": "the ground state's order (spins opposed in half of the Ag–Ag pairs at 3.90 Å and half at 14.05 Å)", "energy_meV_per_magnetic_atom": 51}, {"order": "spins opposed in all of the Ag–Ag pairs at 3.90 Å and half at 14.05 Å (0.4 μB on Ag)", "energy_meV_per_magnetic_atom": 113}]}, "structure": {"cell": {"a": 27.643, "b": 3.952, "c": 3.888, "beta": 96.25}, "sites": [["Ag", "2a", 0, 0, 0], ["Hg", "4i", 0.1995, 0, 0.21], ["Hg", "4i", 0.4015, 0, 0.3581], ["F", "4i", 0.0475, 0, 0.6276], ["F", "4i", 0.1482, 0, 0.6685], ["F", "4i", 0.2496, 0, 0.7496], ["F", "4i", 0.3503, 0, 0.8305], ["F", "4i", 0.4513, 0, 0.8785]], "relaxed_in": "r²SCAN", "starting_structure": "a calculated one from the Alexandria database"}, "ground_state": {"method": "r²SCAN", "program": "dft", "energy_above_hull_meV_per_atom": 17}, "notes_on_the_results": {"notes": ["By their coarse meshes of k-points, the list's energies can be several meV off.", "The runs in the list of orders had another structure, spin state or filling of the orbitals than the ground state, so their energies don't measure the coupling of its spins.", "The crystal's relaxation began in space group I4/mmm with 15 atoms in the primitive cell, and didn't keep that symmetry.", "Spins are opposed in all of the Ag–Ag pairs at 3.89 Å and in none at 3.95 Å. The spins form alternating (001) layers, 3.9 Å apart. In the usual tetragonal axes of the undistorted crystal, they are (101) layers.", "This is the lowest state found from ten collinear starts. The list's distances and energies, per Ag, are from rougher runs with fewer k-points, on the structure to which parallel spins first relaxed. With the two compared states relaxed and with the full k-points, this state lies 4.5 meV per Ag below parallel spins. The order that is lowest in the list has no final run to set against this one, so the pattern of the opposed spins is in doubt. The list leaves out the state without moments, which lies at +129.", "This order ends lower than in the list, after a relaxation that strains the crystal by up to 1.9% and shifts atoms by up to 0.31 Å.", "Parallel spins gain 368 meV per Ag on leaving the crystal's symmetry, under which the electrons share a degenerate level's orbitals equally. That comes from filling some of those orbitals rather than others, together with the distortion, and mostly from the filling if the atoms hardly move. The comparison of the orders allows for it.", "Without a U, the gap in r²SCAN of a compound with moments on an open d shell can be several times too narrow."]}}